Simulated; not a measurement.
{"formula": "C13H9NO2", "space_group": "P2_1", "property": "orbital make-up of the electronic states", "method": {"name": "r²SCAN+rVV10, with Löwdin's projections of the states", "program": "our DFT code", "known_error": "In our tests on 61 crystals, our DFT code and VASP agreed within 0.05 eV on a centre and 1 point on a share nine times in ten, but another choice of orbitals often changes a share by 10 to 60% of itself, and typically moves a centre by 0.1 eV, or by 0.3 for an early metal's d and 0.7 for a metal's p."}, "notes": ["Our DFT code projects the states on free atoms' orbitals, made orthogonal by Löwdin's method, and our own script averages over energy, so counts and shares are approximate.", "A shell's centre is the mean energy of the middle 80% of its filled states, over all its element's atoms, and its marks are the means around their 10% and 90% points. Its count includes its share of the bonds, so a formally empty shell has one too.", "Energies are from the valence-band top, and states are counted down to −12 eV. A shell may have gaps between its marks, so its centre is a mean and needn't be a level. Weight in a distant band can pull a mark far out, and the centre too.", "The shares of the highest filled and the lowest empty state are means over any states that are degenerate with them. Those within 0.3 eV can differ, since a flatter band nearby can outweigh that state.", "The rest of the states lies in shells that aren't named, such as most elements' outer s, or in no orbital, as between the atoms.", "The remaining notes are on the crystal's structure and ground state.", "In a crystal of molecules, the gap in r²SCAN+rVV10 was typically 35 to 45% narrower than by G₀W₀ in our tests."], "caution": "Some of these results are doubtful; see the notes after them.", "structure": {"cell": {"a": 5.839, "b": 3.732, "c": 21.518, "beta": 91.01}, "sites": [["C", "2a", 0.0071, 0, 0.0965], ["C", "2a", 0.0391, 0.0977, 0.1581], ["C", "2a", 0.063, 0.3705, 0.4009], ["C", "2a", 0.1296, 0.301, 0.2885], ["C", "2a", 0.1789, 0.0581, 0.0536], ["C", "2a", 0.1922, 0.5147, 0.4495], ["C", "2a", 0.245, 0.258, 0.1781], ["C", "2a", 0.2786, 0.3644, 0.2428], ["C", "2a", 0.3833, 0.2158, 0.0731], ["C", "2a", 0.3903, 0.5789, 0.362], ["C", "2a", 0.3976, 0.6464, 0.4254], ["C", "2a", 0.417, 0.3155, 0.1347], ["C", "2a", 0.4574, 0.1628, 0.6869], ["H", "2a", 0.0307, 0.6618, 0.7179], ["H", "2a", 0.0968, 0.5478, 0.8093], ["H", "2a", 0.1023, 0.7417, 0.601], ["H", "2a", 0.1531, 0.3758, 0.918], ["H", "2a", 0.1401, 0.5219, 0.4973], ["H", "2a", 0.152, 0.9787, 0.0056], ["H", "2a", 0.4241, 0.9414, 0.8506], ["H", "2a", 0.4653, 0.2795, 0.5497], ["H", "2a", 0.518, 0.2622, 0.0399], ["O", "2a", 0.2805, 0.3327, 0.6817], ["O", "2a", 0.4819, 0.5411, 0.2545], ["N", "2a", 0.1844, 0.4089, 0.3481]], "relaxed_in": "r²SCAN+rVV10", "starting_structure": "a measured one from the Crystallography Open Database"}, "values": {"filled_shells": {"C 2p": {"electrons_per_atom": 2.7, "centre_eV": -5.16, "lower_mark_eV": -9.8, "upper_mark_eV": -1.0}, "H 1s": {"electrons_per_atom": 0.7, "centre_eV": -6.41, "lower_mark_eV": -10.2, "upper_mark_eV": -3.6}, "O 2p": {"electrons_per_atom": 4.3, "centre_eV": -4.51, "lower_mark_eV": -8.2, "upper_mark_eV": -1.8}, "N 2p": {"electrons_per_atom": 2.9, "centre_eV": -6.67, "lower_mark_eV": -10.5, "upper_mark_eV": -2.0}}, "shares_within_0.3_eV_of_the_valence_band_top_percent": {"C 2p": 83, "N 2p": 9, "O 2p": 7, "the rest": 1}, "shares_within_0.3_eV_of_the_conduction_band_bottom_percent": {"C 2p": 82, "O 2p": 10, "N 2p": 4, "the rest": 4}, "shares_of_the_highest_filled_state_percent": {"C 2p": 87, "N 2p": 7, "O 2p": 5, "the rest": 1}, "shares_of_the_lowest_empty_state_percent": {"C 2p": 85, "O 2p": 9, "N 2p": 3, "the rest": 3}}, "ground_state": {"method": "r²SCAN+rVV10", "program": "our DFT code", "energy_above_hull_meV_per_atom": 237, "magnetic_order": "none"}, "notes_on_the_results": {"notes": ["What a shell has below the lowest energy that is counted, as in the 2s bands of N, O and F, is left out, so its count can be short. That limit may run through a band here, so the marks and centres of H 1s and N 2p may depend on it."]}, "run_times": {"this_property": ["Our DFT code, r²SCAN+rVV10 single point with density of states (50 atoms, 105 k-points, 450-point k-mesh for the density of states): 3.8 min on 16 vCPUs (Intel Xeon)."]}}